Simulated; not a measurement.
{"formula": "MgAu2", "space_group": "Cmcm", "property": "orbital make-up of the electronic states", "method": {"name": "r²SCAN, with Löwdin's projections of the states", "program": "our DFT code", "known_error": "In our tests on 61 crystals, our DFT code and VASP agreed within 0.05 eV on a centre and 1 point on a share nine times in ten, but another choice of orbitals often changes a share by 10 to 60% of itself, and typically moves a centre by 0.1 eV, or by 0.3 for an early metal's d and 0.7 for a metal's p."}, "notes": ["Our DFT code projects the states on free atoms' orbitals, made orthogonal by Löwdin's method, and our own script averages over energy, so counts and shares are approximate.", "A shell's centre is the mean energy of the middle 80% of its filled states, over all its element's atoms, and its marks are the means around their 10% and 90% points. Its count includes its share of the bonds, so a formally empty shell has one too.", "Energies are from the Fermi level, and states are counted down to −12 eV. A shell may have gaps between its marks, so its centre is a mean and needn't be a level. Weight in a distant band can pull a mark far out, and the centre too.", "Densities of states are of both spins, and are converged to about 5%, except beside narrow peaks and in dips. Those at the Fermi level are averaged over about 0.1 eV, so beside a steep edge they take in its tail.", "These states are calculated without spin–orbit coupling, which would split Au 5d."], "caution": "Some of these results are doubtful; see the notes after them.", "values": {"filled_shells": {"Au 5d": {"electrons_per_atom": 9.8, "centre_eV": -4.63, "lower_mark_eV": -6.2, "upper_mark_eV": -3.0}}, "states_at_the_fermi_level_per_eV_per_atom": 0.28, "mean_states_per_eV_per_atom_in_ranges_from_the_fermi_level": {"−1.5 to 0 eV": 0.27, "−0.3 to 0 eV": 0.31, "0 to 0.3 eV": 0.28, "0 to 1.5 eV": 0.27}, "shares_at_the_fermi_level_percent": {"Au 5d": 12, "the rest": 88}, "states_at_the_fermi_level_per_eV_per_atom_of_its_element": {"Au 5d": 0.052}}, "structure": {"cell": {"a": 8.827, "b": 4.919, "c": 4.834}, "sites": [["Mg", "4c", 0, 0.212, 0.25], ["Au", "8g", 0.1615, 0.7065, 0.25]], "relaxed_in": "r²SCAN", "starting_structure": "a calculated one from the Alexandria database"}, "ground_state": {"method": "r²SCAN", "program": "our DFT code", "energy_above_hull_meV_per_atom": 5, "magnetic_order": "none"}, "notes_on_the_results": {"notes": ["Within 1.5 eV of the Fermi level the density of states, per eV and atom and averaged over about 0.1 eV, is highest (0.32) at −0.20 eV. Within 1.5 eV of the Fermi level it is lowest (0.20) at the upper end of that range.", "The rest of the states lies in shells that aren't named, such as most elements' outer s, or in no orbital, as between the atoms. At the Fermi level it is so large that the named shells are a poor description. Most metals' empty p shells aren't projected on, so their neighbours' counts and shares take in part of that weight."]}, "run_times": {"this_property": ["Our DFT code, r²SCAN single point with density of states (6 atoms, 8×8×8 k-mesh, 3,150-point k-mesh for the density of states): 21 s on 16 vCPUs (Intel Xeon)."]}}